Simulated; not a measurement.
{"step": "Ru(CH3)(CO)2* → Ru(CO)2* + CH3*", "face": "Ru(0001)", "about": "Part of a network of reactions for the thermal atomic layer deposition of Ru on itself. The slab was cut from the crystal at rev-vdW-DF2's lattice (a = 2.711, c = 4.276 Å), and is 6.4 Å thick, with its lowest 50% of atoms held. In rev-vdW-DF2's tests of this slab with Cl, CO and an adatom, a finer k-mesh than the energies' moved an energy of adsorption by up to 0.01 eV (0.5%), a wider cell (where the site was the same) by 0.01 eV (0.6%), and more held layers by 0.07 eV (3.3%), where the percentages are of those energies' mean size.", "method": "Plane-wave PAW DFT in our DFT code. rev-vdW-DF2 made the structures and vibrations, from starts that learned potentials proposed, and r²SCAN+rVV10, optB88-vdW and RPBE are single points on those structures. optB88-vdW is close kin to rev-vdW-DF2, so their agreement shows little, and RPBE has no dispersion, so it binds large fragments too weakly. A star marks what is adsorbed. Each fragment is alone in its cell on a clean face, where a film that grows is crowded and rough. Energies are electronic, with no zero-point energy unless they say so. The slab is Ru64, with its lowest 32 atoms held, in a cell of 1.02 nm² by 25 Å, with a dipole correction. Its k-mesh is 2×2 shifted for structures and 3×3 shifted for energies, which are extrapolated from a Gaussian smearing of 0.2 eV. Each energy had a search for lower electronic states. rev-vdW-DF2's also tested for a magnet, and the other methods have spin only where it found one. Wavenumbers are with the slab held still, so by the reduced mass the stretch of a bond to one of its atoms is too low, by up to about half where that atom is much the lighter. Reactants and products are each at their lowest found, and apart, from runs that aren't among those timed here. Atoms count as bonded within 1.22 times the sum of their covalent radii plus 0.1 Å, and hollows of different stacking aren't told apart.", "search": "The learned potential PET-MAD began 18 scans and 40 guesses with the bonds half made, and refined the lowest, which it also tried at 24 other places. Another learned potential climbed from 32 copies of the lowest tops. A second search began from a low pose of Ru(CH3)(CO)2* that DFT had relaxed. DFT tried 7 of the lowest paths, and a lower one may exist. Moves between sites and conformers are taken to be faster than the step. One calculator jumped between all these structures, which is the likely cause of any warning on its trajectory's energy.", "known_errors": ["Against 15 barriers of small molecules on Ru, Rh, Ir and NiAl, derived from measurements (three are those of functionals that match molecular beams, one of them RPBE), the mean absolute error was 0.41 eV (46% of the mean size) in rev-vdW-DF2, 0.50 (55%) in r²SCAN+rVV10, 0.35 (39%) in optB88-vdW and 0.16 (18%) in RPBE. On average rev-vdW-DF2 put the 7 from the gas 0.56 eV (77%) too low, the 5 splittings on the surface 0.29 eV (31%) too low and the 3 recombinations 0.28 eV (22%) too high. In rev-vdW-DF2, 29 differences between them of over 0.2 eV (0.87 on average) were 58% off, and 86% had the right sign. So rev-vdW-DF2 missed our pass mark (0.2 eV and 25%, with differences under 50% off and 85% right in sign). RPBE met it. Trends between faces are barely tested. No measured case had a halogen, a precursor or a large ligand, or was on Mo or a silicide.", "In all 26 whole reactions that were checked against tabulated enthalpies (of metal halides, carbonyls and RuO₄), all four methods put the way from the gaseous precursor to the film too far uphill, by a mean 1.6 to 1.9 eV a molecule (47% to 57% of the mean size). Their spread doesn't show this error, and how it's shared among the steps is unknown.", "A random 162 steps were searched again on PET-MAD alone, about three times as hard and from another seed. In rev-vdW-DF2 its top was over 0.1 eV lower (about 14% of a typical barrier) in 24, and that much higher in 11. Only 10 of the lower ones were converged saddles that lead to the products, and those were at most 0.5 eV lower.", "As a test of the program alone, VASP made r²SCAN+rVV10 single points on the same structures for 1099 steps of smaller fragments without spin. Its barriers differed from our DFT code's by a mean 0.004 eV (0.6% of their mean size), and by at most 0.03."], "outcome": "The top is a saddle that was converged on DFT's forces, with a negative curvature along its mode. DFT relaxations from its two sides gave the structures before and after it. Those could stop at 0.05 eV/Å, so either may be a shelf and no true minimum.", "top_above_the_reactants_eV": {"rev-vdW-DF2": 0.29, "r²SCAN+rVV10": 0.28, "optB88-vdW": 0.32, "RPBE": 0.58, "range": "0.30 eV, 82% of their mean size (0.04 eV without RPBE)"}, "reaction_energy_eV": {"rev-vdW-DF2": -0.4, "r²SCAN+rVV10": -0.46, "optB88-vdW": -0.28, "RPBE": -0.1, "range": "0.36 eV, 116% of their mean size (0.18 eV without RPBE)", "signs": "agree"}, "rates": {"about": "By transition-state theory, at kT/h over the highest in free energy of the top and the two sides, with no tunnelling, diffusion or count of equivalent paths. Where two fragments meet, a constant is per site, and is to be multiplied by both coverages. The adsorbate's atoms vibrate harmonically on a rigid slab, with imaginary modes and those under 50 cm⁻¹ raised to that, which understates the entropy of what is loosely bound.", "°C": [200, 300, 400], "forward": {"rev-vdW-DF2_zero_point_change_to_the_top_eV": -0.02, "rev-vdW-DF2_prefactor_over_the_top_at_300_°C_per_s": "4.3e+11", "log10_rate_constant_per_s": {"rev-vdW-DF2": [8.8, 9.3, 9.6], "r²SCAN+rVV10": [8.9, 9.4, 9.7], "optB88-vdW": [8.4, 9.0, 9.4], "RPBE": [5.7, 6.7, 7.5], "range": [3.2, 2.7, 2.2], "range_without_RPBE": [0.5, 0.4, 0.3]}}, "backward": {"rev-vdW-DF2_zero_point_change_to_the_top_eV": 0.03, "rev-vdW-DF2_prefactor_over_the_top_at_300_°C_per_s": "3.9e+12", "log10_rate_constant_per_s": {"rev-vdW-DF2": [5.0, 6.3, 7.2], "r²SCAN+rVV10": [4.4, 5.9, 6.9], "optB88-vdW": [5.8, 7.0, 7.8], "RPBE": [5.1, 6.4, 7.3], "range": [1.4, 1.1, 0.9], "range_without_RPBE": [1.4, 1.1, 0.9]}}}, "in_rev-vdW-DF2": {"apart": {"Ru(CH3)(CO)2*": "Ru to 3 Ru; C to 2 Ru; O to 1 Ru; C to 3 Ru", "Ru(CO)2*": "Ru to 3 Ru; C to 2 Ru; O to 1 Ru; C to 3 Ru", "CH3*": "C to 3 Ru"}, "along_the_path": {"before": {"eV_against_the_top_on_the_structures_mesh": -0.23, "parting_Ru1–C2_Å": 2.05, "bonded": "Ru to 3 Ru; C to 2 Ru; O to 1 Ru; C to 3 Ru"}, "top": {"eV_against_the_top_on_the_structures_mesh": 0.0, "parting_Ru1–C2_Å": 2.17, "bonded": "Ru to 3 Ru; C to 1 Ru; C to 2 Ru; O to 1 Ru; C to 3 Ru"}, "after": {"eV_against_the_top_on_the_structures_mesh": -0.38, "parting_Ru1–C2_Å": 3.37, "bonded": "Ru to 3 Ru; C to 3 Ru (×2); C to 2 Ru; O to 1 Ru"}}, "at_the_top": {"bonds_to_the_slab_Å": {"Ru1–Ru(s)": [2.51, 2.59, 2.65], "C2–Ru(s)": [2.34], "C6–Ru(s)": [2.04, 2.47], "O7–Ru(s)": [2.3], "C8–Ru(s)": [2.01, 2.09, 2.17]}, "own_bonds_Å": {"Ru1–C2": 2.17, "C2–H3": 1.1, "C2–H4": 1.15, "C2–H5": 1.1, "Ru1–C6": 1.93, "C6–O7": 1.23, "Ru1–O9": 2.2, "C8–O9": 1.25}, "bader_charge_e": -0.93, "bader_charges_e": {"Ru1": 0.53, "C2": -0.28, "H3": 0.04, "H4": 0.01, "H5": 0.04, "C6": 0.52, "O7": -1.1, "C8": 0.38, "O9": -1.08}, "work_function_eV": {"clean": 5.3, "with_it": 5.04}, "d_band_centre_of_the_bonded_atoms_when_clean_eV": -1.46, "largest_move_of_a_slab_atom_Å": 0.19, "wavenumbers_cm-1": "146i 99 116 129 163 189 193 240 263 289 301 373 391 401 424 476 530 551 695 1201 1290 1363 1393 1497 2508 2924 3015", "structure_Å": "Ru1 0.00 0.00 2.09; C2 -1.86 -1.07 2.44; H3 -1.85 -2.16 2.57; H4 -1.40 -0.65 3.40; H5 -2.88 -0.66 2.46; C6 -1.14 1.53 1.82; O7 -2.20 2.02 2.23; C8 1.33 -2.16 1.38; O9 1.00 -1.90 2.57; Ru(s) -1.55 -0.72 0.15; Ru(s) 1.25 -0.59 0.00; Ru(s) -0.08 1.73 0.08; Ru(s) -2.84 1.76 0.04; Ru(s) -0.14 -3.04 0.05; Ru(s) 2.62 -2.99 0.10"}}, "doubts": ["Some of these results are doubtful; see the notes after them."], "notes_on_the_results": {"doubts": ["Ru(CH3)(CO)2* has a ligand that touches its Ru only by another atom than the usual C, which is 2.61 Å away.", "Ru(CO)2* has a ligand that touches its Ru only by another atom than the usual C, which is 2.55 Å away."]}, "run_times": ["a search for a fragment's poses with the learned potential PET-MAD (73 atoms): 1,259 s on 16 vCPUs (Intel Xeon).", "a search for a step's saddles with the learned potential PET-MAD, 2 runs (73 atoms): 1,749 to 1,948 s each on 16 vCPUs (AMD EPYC, Intel Xeon).", "rev-vdW-DF2 search for a saddle and its ends in our DFT code, with the learned potential PET-MAD choosing the steps, 3 runs (73 atoms): 587 to 2,258 s each on 16 vCPUs (AMD EPYC, Intel Xeon).", "rev-vdW-DF2 relaxation of a slab in our DFT code (64 atoms): 29 s on 16 vCPUs (AMD EPYC).", "rev-vdW-DF2 single point on a slab in our DFT code, with a search for lower electronic states, 3 runs (64 to 73 atoms): 18 to 707 s each on 16 vCPUs (AMD EPYC, Intel Xeon).", "r²SCAN+rVV10 single point on a slab in our DFT code, with a search for lower electronic states, 2 runs (64 to 73 atoms): 115 to 141 s each on 16 vCPUs (AMD EPYC).", "optB88-vdW single point on a slab in our DFT code, with a search for lower electronic states, 2 runs (64 to 73 atoms): 35 to 86 s each on 16 vCPUs (AMD EPYC, Intel Xeon).", "RPBE single point on a slab in our DFT code, with a search for lower electronic states, 2 runs (64 to 73 atoms): 31 to 66 s each on 16 vCPUs (AMD EPYC, Intel Xeon).", "searches for saddles and their ends with a learned potential, and not DFT (73 atoms): 8 s on one shared H100.", "rev-vdW-DF2 force constants of an adsorbate by finite differences in our DFT code, 2 runs (73 atoms): 521 to 1,781 s each on 16 vCPUs (AMD EPYC, Intel Xeon)."]}